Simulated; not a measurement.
{"formula": "InAlAs2", "space_group": "I-42d", "property": "band gap's change with temperature", "method": {"name": "the non-adiabatic theory of Allen, Heine and Cardona, with r²SCAN's electrons and harmonic phonons from displaced atoms in a supercell, and a learned potential's thermal expansion", "program": "VASP 6.6.1, with our DFT code for the Born charges, the electronic permittivity and the expansion's effect on the gap; UPET 0.3.1 for the learned potentials; phonopy 4.13.0 to test the phonons; and our own scripts for the force constants, the longest polar waves, Fröhlich's estimate and the expansion", "known_error": "In our tests on tetrahedral group IV, III–V and II–VI semiconductors, 12 slopes near 300 K were typically 12% off measurement, mostly too gentle, and 15 zero-point shifts 40% off (most against the values in Miglio et al., arXiv:2011.12765), mostly too large in size, but other crystals may err far more: in LiH the method missed nearly all of the gap's measured fall from 0 to 300 K."}, "notes": ["Each shift, and each change of the cell, is from the static crystal, whose atoms are at rest. A band edge's shift is positive upward in energy. The edges' wave vectors are the ground state's, and a real or warm crystal may order its valleys otherwise. Excitons, spin–orbit coupling and the phonons' anharmonicity are left out.", "The thermal expansion is by the quasi-harmonic approximation to first order, in the learned potential PET-OMAD, on a structure that the potential relaxed and DFT didn't. Its strains are put on the cell that is given, and DFT gives their effect on the gap.", "Such potentials' expansions are typically 10 to 20% off measurement, and sometimes far more, and they often err on which axis expands more.", "The phonons were calculated in one supercell, of 64 atoms and with one wave vector for its electrons, and interpolated to a mesh of 18×18×18, with a correction for longer polar waves.", "The interpolation has the atoms' dipoles but not their quadrupoles, which overstates the piezoelectric coupling to sound, and can steepen the gap's fall by a few hundredths of a meV/K.", "The vibrations are calculated without rVV10, in the cell that was relaxed with it.", "Fröhlich's binding, αħω, is what the field of the polar phonons alone would give a carrier at its band edge, and is only for comparison. Its mass is the square of the mean of √m over directions and over the edge's bands, a polar phonon's energy from the edge.", "The gap at 300 K is the ground state's gap plus the shift, so it has that gap's error.", "The remaining notes are on the crystal's structure and ground state.", "The gap in r²SCAN+rVV10 is typically 20 to 30% too narrow, by our tests."], "values": {"slope_at_300_K_meV_per_K": -0.42, "zero_point_shift_meV": -73, "shift_at_300_K_meV": -157, "change_from_0_to_300_K_meV": -84, "band_gap_at_300_K_in_r²SCAN+rVV10_eV": 1.18, "by_vibrations_at_a_fixed_lattice": {"slope_at_300_K_meV_per_K": -0.34, "zero_point_shift_meV": -47, "shift_at_300_K_meV": -122}, "by_thermal_expansion": {"slope_at_300_K_meV_per_K": -0.08, "zero_point_shift_meV": -26, "shift_at_300_K_meV": -35}, "valence_edge_at_a_fixed_lattice": {"at": "Γ", "slope_at_300_K_meV_per_K": 0.18, "zero_point_shift_meV": 28, "shift_at_300_K_meV": 68}, "conduction_edge_at_a_fixed_lattice": {"at": "Γ", "slope_at_300_K_meV_per_K": -0.15, "zero_point_shift_meV": -19, "shift_at_300_K_meV": -54}, "frohlich_coupling": {"hole": 0.3, "electron": 0.13}, "frohlich_binding_meV": {"hole": 10, "electron": 4}, "frohlich_mass_m_e": {"hole": 0.49, "electron": 0.087}, "mean_electronic_permittivity": 9.8, "mean_static_permittivity": 12.2, "mean_polar_phonon_meV": 33, "mean_phonon_meV": 24, "rms_displacement_along_one_axis_pm": {"Al": {"0 K": 5.2, "300 K": 9.5}, "As": {"0 K": 4.1, "300 K": 9.2}, "In": {"0 K": 4.1, "300 K": 10.3}}, "volume_change_in_a_learned_potential_percent": {"0 K": 0.41, "300 K": 0.59}, "axes_change_at_300_K_in_a_learned_potential_percent": {"a": 0.15, "c": 0.28}}, "structure": {"cell": {"a": 5.871, "c": 11.689}, "sites": [["In", "4a", 0, 0, 0], ["Al", "4b", 0, 0, 0.5], ["As", "8d", 0.2761, 0.25, 0.125]], "relaxed_in": "r²SCAN+rVV10", "starting_structure": "a calculated one from the Alexandria database"}, "ground_state": {"method": "r²SCAN+rVV10", "program": "our DFT code", "energy_above_hull_meV_per_atom": 0, "band_gap_eV": 1.34, "magnetic_order": "none"}, "notes_on_the_results": {"notes": ["A second learned potential, PET-MAD, gives its own expansion, likewise of a structure that it relaxed, which moves the gap by −23 meV at 0 K and −36 meV at 300 K, with a slope of −0.087 meV/K.", "Halving that mesh moves the shifts at 0 and 300 K by 4 and 1 meV, and the slope by 0.01 meV/K.", "In VASP's runs for the vibrations, the gap between the wave vectors of the ground state's edges is 1.36 eV before any shift.", "The remaining notes are on the crystal's structure and ground state.", "An estimate puts this formula's other structure higher. It rests on a stored DFT result in our DFT code's r²SCAN, shifted by a fit to the scale of our DFT code's r²SCAN+rVV10. Only the shift depends on a structure that a learned potential relaxed."]}, "run_times": {"this_property": ["Our DFT code, r²SCAN single point (8 atoms, 147 k-points): 11 s on 4 vCPUs (AMD EPYC).", "Our DFT code, r²SCAN DFPT permittivity and Born charges with their ground state (8 atoms, 147 k-points, 8×8×8 k-mesh for the density and further k-points of its own for the field's response): 35 s on 16 vCPUs (AMD EPYC).", "The learned potential PET-OMAD, relaxation, and quasi-harmonic phonons in supercells (8-atom unit cell): 2.8 min on 4 vCPUs (AMD EPYC).", "Our DFT code, r²SCAN+rVV10 single point, 7 runs (8 atoms, 200 k-points): 12 to 14 s each on 4 vCPUs (AMD EPYC), summing to 93 s.", "Our DFT code, r²SCAN+rVV10 single point with band energies, 7 runs (8 atoms, 75 k-points, bands at 37 k-points): 11 to 16 s each on 4 vCPUs (AMD EPYC), summing to 96 s.", "The learned potential PET-MAD, relaxation, and quasi-harmonic phonons in supercells (8-atom unit cell): 4.4 min on 4 vCPUs (AMD EPYC)."]}}